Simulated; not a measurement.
{"formula": "C7H5KO5S", "space_group": "P-1", "property": "effective masses", "method": {"name": "r²SCAN+rVV10 without spin–orbit coupling or phonons, as the bare bands' conductivity masses, averaged over each edge's carriers at 300 K", "program": "The DFT code and BoltzTraP2 26.3.1"}, "notes": ["A carrier's mass is the harmonic mean over directions.", "The distance to the next band is the least at one k-point, among the states within 0.1 eV of the edge.", "Coordinates of k are in the reciprocal axes of the conventional cell.", "The remaining notes are on the crystal's structure and ground state.", "The gap in r²SCAN+rVV10 is typically 20 to 30% too narrow, by our tests."], "caution": "Some of these results are doubtful; see the notes after them.", "values": {"electron_mass_mₑ": 5.7, "electron_masses_by_direction_mₑ": {"along [1−10]": 3.1, "at 12° from [11−1]": 7.6, "at 12° from [111]": 14}, "electron_density_of_states_mass_mₑ": 7.0, "effective_density_of_conduction_states_at_300_K_per_cm3": 4.7e+20, "conduction_bottom_at": "near k = (0.21, 0.28, −0.54)", "distance_to_the_next_conduction_band_eV": 0.04, "hole_mass_mₑ": 7.7, "hole_masses_by_direction_mₑ": {"at 16° from b": 3.7, "at 15° from the normal to the bc plane": 12, "at 12° from the normal to the ab plane": 32}, "hole_density_of_states_mass_mₑ": 7.8, "effective_density_of_valence_states_at_300_K_per_cm3": 5.5e+20, "valence_top_at": "zone-boundary point k = (0.5, −0.5, 0.5)", "distance_to_the_next_valence_band_eV": 0.01}, "structure": {"cell": {"a": 6.224, "b": 7.496, "c": 9.819, "alpha": 107.57, "beta": 99.72, "gamma": 101.67}, "sites": [["K", "2i", 0.2001, 0.2692, 0.0564], ["H", "2i", -0.0115, 0.8566, 0.2829], ["H", "2i", 0.0734, 0.1996, 0.487], ["H", "2i", 0.2921, 0.6282, 0.8605], ["H", "2i", 0.375, 0.2798, 0.6434], ["H", "2i", 0.4321, 0.323, 0.4095], ["C", "2i", 0.0769, 0.7811, 0.4755], ["C", "2i", 0.1112, 0.8107, 0.3475], ["C", "2i", 0.1835, 0.6946, 0.6946], ["C", "2i", 0.2378, 0.7292, 0.562], ["C", "2i", 0.3091, 0.7856, 0.3054], ["C", "2i", 0.4384, 0.7105, 0.5214], ["C", "2i", 0.4723, 0.7366, 0.3917], ["O", "2i", 0.0055, 0.706, 0.7277], ["O", "2i", 0.2277, 0.9513, 0.1139], ["O", "2i", 0.2614, 0.6219, 0.0244], ["O", "2i", 0.342, 0.6433, 0.772], ["O", "2i", 0.4004, 0.1137, 0.8384], ["S", "2i", 0.3564, 0.8177, 0.1399]], "relaxed_in": "r²SCAN+rVV10", "starting_structure": "a measured one from the Crystallography Open Database"}, "ground_state": {"method": "r²SCAN+rVV10", "program": "dft", "energy_above_hull_meV_per_atom": 168, "magnetic_order": "none"}, "notes_on_the_results": {"notes": ["The remaining notes are on the crystal's structure and ground state.", "Its volume ends 5% smaller than in the measured structure from which it began."], "on_the_method": {"known_error": "We have no test on bands as narrow as its electrons' and holes', whose masses depend strongly on the functional, and whose real carriers often hop as small polarons."}}, "run_times": {"this_property": ["r²SCAN+rVV10 single point with band energies, 5 runs (38 atoms, 36 k-points): from 22 s (bands at 71 k-points) to 31 s (bands at 320 k-points) on 16 vCPUs (AMD EPYC), summing to 2.2 min.", "BoltzTraP2, band interpolation and Boltzmann transport (38 atoms, 10 bands, 447 irreducible k-points): 7 s on 4 vCPUs (AMD EPYC).", "Together these used 36 vCPU-minutes."]}}